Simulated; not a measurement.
{"series": "O in place of N, in a stack of amorphous HfO₂ and amorphous SiO₂ between TiN(001) electrodes with 1.7 more O per nm², by its depth", "what_changes": "its depth", "about": "These values are gathered from the members' own records, and the series may have further members that aren't given here. A pair of members is compared in the methods that have both. The methods disagree on it if two put it in opposite orders, each by more than any stated margin, and it's otherwise too close to tell if one is within that margin. Signs are counted likewise. A percentage is null where the mean size is within the margin. Agreement between methods doesn't show that they're right.", "quantities": [{"quantity": "the formation energy at the electrode's Fermi level, with atoms from their elements, in eV", "methods_and_checks": ["Plane-wave PAW DFT, with waves that fade out about a cutoff of 510 eV and end at 561, a shifted 2×2×1 k-mesh and 0.2 eV of Gaussian smearing, extrapolated to none. The meta-GGA r²SCAN relaxed all the atoms, and so did the screened hybrid HSE06 for a defect that was put over 3.5 Å into the oxide. The other values, with the meta-GGA LAK's and the GGA PBEsol's, are single points on r²SCAN's structures. Each functional's last run had a search for lower electronic states, and a free spin unless a note says otherwise. A hybrid gives the oxide the widest gap of these, and is the least suited to the metal. Against 10 measured barriers for electrons, in stacks with stoichiometric interfaces, HSE06 was 1.34 eV off on average (42% of their size), mostly too low. That failed our check, as it did no better between like cases than predicting no change. Against 8 measured barriers for electrons, in stacks with oxidised interfaces, HSE06 was 0.80 eV off on average (25% of their size), mostly too low. That failed our check, as it did no better between like cases than predicting no change. A defect's shift of the barrier had the measured sign in 9 of 9 cases in HSE06, as a median over sites, though 7 of those medians were under 0.1 eV. No formation energy or size of a shift was checked. The members also differ in their sites' own bonding. The cell is neutral, so any charge on the defect comes from the electrodes, whose Fermi level sets it. Every value is for this cell's 8.6 × 10¹³ defects per cm², with no correction to a lone defect. Inside the oxide that density favours smaller charges, lowers a positive defect's levels and raises a negative one's. No value has vibrations or temperature. The clean stack has fields of its own, which a charged defect feels: its bands fall towards the boundary between the oxides from both sides, by about 1.2 eV through the SiO₂. "], "members": [{"member": "4.2 Å inside the electrode from interface 1, where N62 had six Ti", "HSE06": -1.47, "LAK": -1.67, "r²SCAN": -1.64, "PBEsol": -1.56}, {"member": "in the electrode's outer plane at interface 1, where N120 had five Ti", "HSE06": -2.26, "LAK": -2.35, "r²SCAN": -2.34, "PBEsol": -2.28}], "agreement": {"margin": 0.05, "all methods": {"on_each_member's_sign": {"agree": 2, "disagree": 0}, "on_each_pair's_order": {"agree": 1, "disagree": 0}}, "LAK against HSE06": {"on_each_member's_sign": {"agree": 2, "disagree": 0}, "on_each_pair's_order": {"agree": 1, "disagree": 0}, "mean_difference": -0.145, "mean_absolute_difference_as_percent_of_the_mean_size": 7.8, "mean_absolute_difference_in_changes_between_members_as_percent_of_their_mean_size": 13.9}, "r²SCAN against HSE06": {"on_each_member's_sign": {"agree": 2, "disagree": 0}, "on_each_pair's_order": {"agree": 1, "disagree": 0}, "mean_difference": -0.125, "mean_absolute_difference_as_percent_of_the_mean_size": 6.7, "mean_absolute_difference_in_changes_between_members_as_percent_of_their_mean_size": 11.4}, "PBEsol against HSE06": {"on_each_member's_sign": {"agree": 2, "disagree": 0}, "on_each_pair's_order": {"agree": 1, "disagree": 0}, "mean_difference": -0.055, "mean_absolute_difference_as_percent_of_the_mean_size": 2.9, "mean_absolute_difference_in_changes_between_members_as_percent_of_their_mean_size": 8.9}}}, {"quantity": "the shift of the electron barrier at the nearer interface, in eV", "methods_and_checks": ["Plane-wave PAW DFT, with waves that fade out about a cutoff of 510 eV and end at 561, a shifted 2×2×1 k-mesh and 0.2 eV of Gaussian smearing, extrapolated to none. The meta-GGA r²SCAN relaxed all the atoms, and so did the screened hybrid HSE06 for a defect that was put over 3.5 Å into the oxide. The other values, with the meta-GGA LAK's and the GGA PBEsol's, are single points on r²SCAN's structures. Each functional's last run had a search for lower electronic states, and a free spin unless a note says otherwise. A hybrid gives the oxide the widest gap of these, and is the least suited to the metal. Against 10 measured barriers for electrons, in stacks with stoichiometric interfaces, HSE06 was 1.34 eV off on average (42% of their size), mostly too low. That failed our check, as it did no better between like cases than predicting no change. Against 8 measured barriers for electrons, in stacks with oxidised interfaces, HSE06 was 0.80 eV off on average (25% of their size), mostly too low. That failed our check, as it did no better between like cases than predicting no change. A defect's shift of the barrier had the measured sign in 9 of 9 cases in HSE06, as a median over sites, though 7 of those medians were under 0.1 eV. No formation energy or size of a shift was checked. The members also differ in their sites' own bonding. The cell is neutral, so any charge on the defect comes from the electrodes, whose Fermi level sets it. Every value is for this cell's 8.6 × 10¹³ defects per cm², with no correction to a lone defect. Inside the oxide that density favours smaller charges, lowers a positive defect's levels and raises a negative one's. No value has vibrations or temperature. The clean stack has fields of its own, which a charged defect feels: its bands fall towards the boundary between the oxides from both sides, by about 1.2 eV through the SiO₂. "], "members": [{"member": "4.2 Å inside the electrode from interface 1, where N62 had six Ti", "HSE06": -0.01, "LAK": 0.0, "r²SCAN": 0.0, "PBEsol": 0.0}, {"member": "in the electrode's outer plane at interface 1, where N120 had five Ti", "HSE06": -0.04, "LAK": -0.04, "r²SCAN": -0.04, "PBEsol": -0.04}], "agreement": {"margin": 0.02, "all methods": {"on_each_member's_sign": {"agree": 1, "disagree": 0, "too_close_to_tell": 1}, "on_each_pair's_order": {"agree": 1, "disagree": 0}}, "LAK against HSE06": {"on_each_member's_sign": {"agree": 1, "disagree": 0, "too_close_to_tell": 1}, "on_each_pair's_order": {"agree": 1, "disagree": 0}, "mean_difference": 0.005, "mean_absolute_difference_as_percent_of_the_mean_size": 20.0, "mean_absolute_difference_in_changes_between_members_as_percent_of_their_mean_size": 33.3}, "r²SCAN against HSE06": {"on_each_member's_sign": {"agree": 1, "disagree": 0, "too_close_to_tell": 1}, "on_each_pair's_order": {"agree": 1, "disagree": 0}, "mean_difference": 0.005, "mean_absolute_difference_as_percent_of_the_mean_size": 20.0, "mean_absolute_difference_in_changes_between_members_as_percent_of_their_mean_size": 33.3}, "PBEsol against HSE06": {"on_each_member's_sign": {"agree": 1, "disagree": 0, "too_close_to_tell": 1}, "on_each_pair's_order": {"agree": 1, "disagree": 0}, "mean_difference": 0.005, "mean_absolute_difference_as_percent_of_the_mean_size": 20.0, "mean_absolute_difference_in_changes_between_members_as_percent_of_their_mean_size": 33.3}}}]}